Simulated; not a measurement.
{"formula": "Y2MgAu4Si3", "space_group": "P-4m2", "property": "plasma frequency and Fermi velocity", "method": {"name": "r²SCAN", "program": "The DFT code and BoltzTraP2 26.3.1", "known_error": "In our tests on 28 metals, its plasma frequencies missed the measured ones by 13% in the median and were mostly too high, most of all in the magnets Fe and FeSn, at 1.7 and 2.6 times the measured."}, "notes": ["BoltzTraP2 interpolated the bands from 276 irreducible k-points. The sums over the Fermi surface are at 300 K, without spin–orbit coupling. The plasma frequency is Drude's, unscreened. All electrons are taken to have one mean free path λ, which isn't calculated. Correlations that make electrons heavier are left out."], "structure": {"cell": {"a": 4.167, "c": 10.943}, "sites": [["Y", "2g", 0, 0.5, 0.2691], ["Mg", "1a", 0, 0, 0], ["Au", "1c", 0.5, 0.5, 0.5], ["Au", "1d", 0, 0, 0.5], ["Au", "2g", 0, 0.5, 0.8555], ["Si", "1b", 0.5, 0.5, 0], ["Si", "2g", 0, 0.5, 0.6373]], "relaxed_in": "r²SCAN", "starting_structure": "a calculated one from the Alexandria database"}, "values": {"plasma_frequency_eV": 4.2, "rms_fermi_velocity_1e5_m_per_s": 6.61, "resistivity_times_mean_free_path_1e-16_ohm_m2": 19.9, "lowest_plasma_frequency_eV": 3.79, "highest_plasma_frequency_eV": 4.39, "resistivity_times_mean_free_path_along_best_axis_1e-16_ohm_m2": 18.1, "resistivity_times_mean_free_path_along_worst_axis_1e-16_ohm_m2": 24.9}, "ground_state": {"method": "r²SCAN", "program": "dft", "energy_above_hull_meV_per_atom": 52, "magnetic_order": "none"}, "notes_on_the_results": {"notes": ["The plasma frequency is 4.39 eV in the ab plane and 3.79 along c, with a root mean square of 4.20. On their own k-mesh, these sums have 0.29 states per eV and atom at the Fermi level.", "The resistivity times λ is 18.1 × 10⁻¹⁶ Ω m² in the ab plane and 24.9 along c, with a harmonic mean of 19.9."]}, "run_times": {"this_property": ["r²SCAN single point with band energies (10 atoms, 256 k-points, bands at 50 k-points): 28 s on 4 vCPUs (AMD EPYC).", "r²SCAN single point with band energies, 4 runs (10 atoms, 256 k-points): from 13 s (bands at 115 k-points) to 31 s (bands at 320 k-points) on 16 vCPUs (AMD EPYC), summing to 83 s.", "BoltzTraP2, band interpolation and Boltzmann transport, 3 runs (10 atoms, 5 bands): from 5 s (50 irreducible k-points) to 8 s (276 irreducible k-points) on 4 vCPUs (AMD EPYC), summing to 20 s.", "Together these used 25 vCPU-minutes."]}}